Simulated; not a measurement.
{"formula": "RhPt2Au", "space_group": "P4/mmm", "property": "Mössbauer parameters", "of": {"nucleus": "197Au"}, "method": {"name": "r²SCAN", "program": "dft", "known_error": "Those of linear gold(I) were 11 to 38% too small, and those of square-planar gold(III) up to 1.9 mm/s off, most of all where the measured one is near zero. These runs use the DFT code's usual PAW data, as the ground state did."}, "notes": ["The hyperfine field rests on the calculated magnetic order, leaves out its orbital and dipolar parts, which can be as large, and isn't given as a value. It has hardly been tested at this nucleus, and may be several times off.", "Spin–orbit coupling is left out, which can move the gradients at and beside Pt and Au. In our tests it moved some heavy elements' by next to nothing, and Bi's in Bi₂Se₃ by over half.", "The gradients are those of the magnetic state, whose order, uneven filling of the orbitals or slight distortion can give a site a gradient or an asymmetry that the structure's symmetry forbids.", "The remaining notes are on the crystal's structure and ground state.", "The magnetic orders were compared without spin–orbit coupling, which is strong on Rh, and can change which is lowest.", "r²SCAN can give a metal moments that are too large, or that the real one lacks, and can choose the wrong order."], "structure": {"cell": {"a": 2.787, "c": 8.013}, "sites": [["Rh", "1a", 0, 0, 0], ["Pt", "2h", 0.5, 0.5, 0.2354], ["Au", "1b", 0, 0, 0.5]], "relaxed_in": "r²SCAN", "starting_structure": "a calculated one from the Alexandria database"}, "values": {"sites": {"Au": {"isomer_shift_mm_per_s": null, "quadrupole_splitting_mm_per_s": 0.19, "Vzz_1e21_V_per_m2": 1.78, "asymmetry": 0, "Vzz_axis": "along c", "contact_hyperfine_field_T": null}}}, "ground_state": {"method": "r²SCAN", "program": "dft", "energy_above_hull_meV_per_atom": 35, "magnetic_order": "ferromagnetic"}, "notes_on_the_results": {"notes": ["The parameters are for atoms at rest. Velocities are for the γ ray of 77.3 keV. The splitting has the sign of eQVzz, for the ground level's tabulated quadrupole moment Q of +547 mb (Stone, IAEA, INDC(NDS)-0833, 2021).", "At Au the isomer shift comes out as −0.38 mm/s.", "At Au the calculation gives a contact hyperfine field of −57.4 T, counted as positive along the crystal's net spin moment.", "By Löwdin's projections in the DFT code, Au's d orbitals hold 9.71 electrons, and dxy + dx²−y² − (dxz + dyz)/2 − dz² is +0.02, with z along the axis of Vzz. These counts move charge from anions to cations, so they compare only between sites with like neighbours, and to about 0.03 electron. A positive imbalance makes Vzz more positive, but uneven p orbitals, which aren't counted, often outweigh it.", "The isomer shift is against a source in Pt, from the density at the nucleus by a straight line that is fitted to the measured shifts of 12 sites. It misses those by nearly a fifth of their range, so the shift isn't given as a value."]}, "run_times": {"this_property": ["r²SCAN single point with electric field gradients (4 atoms, 15,680 k-points, spin-polarised): 90 s on 16 vCPUs (Intel Xeon).", "r²SCAN single point with electric field gradients on a coarser k-mesh as a check (4 atoms, 6,174 k-points, spin-polarised): 3.2 min on 4 vCPUs (Intel Xeon).", "r²SCAN single point (4 atoms, 4,624 k-points, spin-polarised): 73 s on 16 vCPUs (Intel Xeon).", "Together these used 56 vCPU-minutes."]}}